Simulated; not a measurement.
{"formula": "GdPtSn", "space_group": "Pnma", "property": "Bader charges", "method": {"name": "r²SCAN, with Bader's analysis of the density", "program": "our DFT code", "known_error": "In our tests on over 100 crystals, our DFT code's and VASP's mean charges of an element differed by 0.01 e in the median, and by about 0.3 e at most, in perchlorates, where our DFT code's match a calculation with all the electrons."}, "notes": ["A Bader charge is not an oxidation state: in a salt it's usually smaller, and in an alloy it also counts how the atoms share the space.", "Our own script averages the atoms' charges, and gives any maximum of the density on a bond between two like atoms of a non-metal or metalloid to those atoms.", "Electrons between the atoms, as in an electride, count as an atom's unless the density has a maximum there.", "The values leave out spin–orbit coupling.", "The remaining notes are on the crystal's structure and ground state.", "r²SCAN can choose the wrong magnetic order in a metal."], "caution": "The crystal's structure or ground state is in some doubt; see the notes after the results.", "values": {"mean_charges_e": {"Gd": 1.62, "Pt": -1.69, "Sn": 0.07}, "mean_basin_volumes_Å3": {"Gd": 17.8, "Pt": 27.2, "Sn": 21.7}}, "structure": {"cell": {"a": 7.29, "b": 4.566, "c": 8.013}, "sites": [["Gd", "4c", 0.0117, 0.25, 0.1952], ["Pt", "4c", 0.2855, 0.25, 0.9091], ["Sn", "4c", 0.1766, 0.25, 0.5843]], "relaxed_in": "r²SCAN", "starting_structure": "a calculated one from the Open Quantum Materials Database"}, "ground_state": {"method": "r²SCAN", "program": "our DFT code", "energy_above_hull_meV_per_atom": 14, "magnetic_order": "antiferromagnetic", "kind_of_order_is_decided_in_this_method": false}, "notes_on_the_results": {"notes": ["The remaining notes are on the crystal's structure and ground state.", "The crystal lies 14 meV per atom above another structure of this formula, one from the Materials Project in space group P-62m.", "The magnetic order is undecided, since the lowest states are too close to rank with confidence."]}, "run_times": {"this_property": ["Our DFT code, r²SCAN single point with Bader charges (24 atoms, 180 k-points, spin-polarised): 3.2 min on 16 vCPUs (AMD EPYC)."]}}